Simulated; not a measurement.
{"material": "amorphous ZrO₂", "defect": "C in place of O", "method": "These results are calculated by density functional theory, in the hybrid HSE06 unless a key names another functional. The film is modelled by 6 periodic cells, with no surface, which were chosen from 12 for a low energy and a wide gap. First the learned potential PET-MAD-S 1.6 quenched them from the melt at about 70 K/ps, with springs to keep hot anions from pairing. r²SCAN then aged each by keeping whichever of over 100 local disturbances lowered it, and r²SCAN+rVV10 relaxed it to zero stress. Plain r²SCAN then relaxed its atoms once more. Each site is a random O atom of a cell. The film only relaxes about the defect, and isn't melted or annealed with it, so an impurity that was there during growth may be bonded otherwise. Our plane-wave PAW DFT code relaxed each charge at fixed volume and spin, first in r²SCAN (500 eV) from distorted starts and from the neighbouring charges' structures, and then in HSE06 (450 eV) from the best of those, at Γ. Spin–orbit coupling and zero-point motion are left out. Charged cells have Kumagai and Oba's correction, and vertical levels that of Gake et al., both in our own code, with the film's dielectric constants from perturbation theory in r²SCAN, at Γ in one to three of its cells.", "known_error": "In our tests, mostly on vacancies, H and main-group guests in oxides and nitrides, a site's thermodynamic level in HSE06 moved by 0.05 eV in VASP at the same structures (root mean square), by 0.2 in a cell four times as large, and by 0.2 with 60% more starts, which moved a mean of six sites by 0.1. Most hardly moved, and a few by 1 eV or more. Those starts moved HSE06's vertical levels by 0.4 eV, and formation energies in both HSE06 and r²SCAN by 0.2, apart from two sites in Si₃N₄. Where we compared them, HSE06's gaps of such cells lay from about 1.5 eV under measured ones (SiO₂ and AlN) to about 1 over (Nb₂O₅), so whether a level near an edge is in a real film's gap isn't settled.", "check_against_measurements": "In HSE06, eleven vertical levels in amorphous oxides were 0.9 eV from measured absorption, photoemission and detrapping energies (root mean square), which misses our bar of 0.6, though an absorption also has the attraction that these leave out. The error in a change was 1.2 eV, against 2.1 for predicting none. HSE06's thermodynamic levels in two silicate glasses failed against redox potentials in melts: under 80% of pairs were in order, and changes were worse than predicting none. A melt compensates each charge and these cells don't, and the errors follow the defect's charge, by about 1 eV for each unit.", "definitions": "A level is the Fermi level at which two relaxed charges are equal in energy, whatever barrier lies between them. A vertical level keeps the atoms of its first charge, and has no attraction between electron and hole. Each method's edges are its own highest filled and lowest empty levels of the same cell with nothing added. They can be tail states, and they and the film's own traps can lie on the miscoordinated atoms that a fast quench leaves. U is the level at which a charge gains an electron less that at which it loses one. It is given only at sites where every carrier is on or beside the defect, so its mean needn't be the difference of the mean levels. A carrier counts as spread if under about half of it lies in a sphere of 15 atoms' volume. So small a cell can't hold a shallow, hydrogen-like state. A state with no unpaired electron is spin-restricted. Each method has its own state of each charge, which is the lowest that it found, except that one with a spread carrier has to be 0.7 eV lower to count, and one with a carrier trapped elsewhere 0.5 eV. Charges that weren't tried can be lower, as the film itself can trap further carriers. A bond is any contact within 0.45 Å of the covalent radii's sum that no third atom bridges at over 80°. Formation energies have the Fermi level at the method's own valence edge, and exchange atoms with graphite and O₂ molecules. They leave out what the glass itself gained, where undoing the defect shows a gain. An atom's spin or share is that in its Voronoi cell.", "charges_tried": ["+2", "+1", "0", "−1", "−2"], "site": "4 of 6", "place_angstrom": [9.19, 7.46, 5.36], "bonds_of_the_O_that_was_there_in_r2scan": "Zr at 2.09, Zr at 2.18, Zr at 2.35, Zr at 2.80 Å", "the_host_cells_atoms_by_number_of_bonds_in_r2scan": {"O": {"2": 1, "3": 39, "4": 31, "5": 1}, "Zr": {"5": 1, "6": 10, "7": 18, "8": 6, "9": 1}}, "structure_before_relaxing_made_from_the_r2scan_host": {"lattice_angstrom": [[11.041, -0.107, 0.122], [-0.105, 10.782, 0.028], [0.122, 0.026, 10.953]], "positions_angstrom": {"O1": [5.51, 8.08, 8.32], "O2": [8.86, 9.59, 6.84], "O3": [7.61, 2.28, 3.08], "O4": [1.16, 2.98, 8.62], "O5": [11.15, 0.5, 3.02], "O6": [10.38, 8.75, 3.16], "O7": [1.52, 3.02, 2.98], "O8": [6.47, 6.99, 5.69], "O9": [3.62, 4.67, 4.07], "O10": [1.68, 5.75, 6.64], "O11": [10.13, 2.62, 3.97], "O12": [0.01, 10.02, 5.31], "O13": [8.97, 2.96, 6.81], "O14": [3.44, 6.19, 1.74], "O15": [5.95, 10.81, 1.0], "O16": [10.96, 1.45, 0.61], "O17": [1.36, 7.7, 2.43], "O18": [6.65, 10.37, 7.87], "O19": [3.98, 9.47, 10.57], "O20": [6.3, 4.5, 7.44], "O21": [0.98, 7.93, 10.6], "O22": [0.72, 5.46, 1.34], "O23": [4.55, 5.43, 10.55], "O24": [4.47, 9.23, 6.11], "O25": [5.47, 8.26, 1.84], "O26": [9.02, 11.32, 9.09], "O27": [6.74, 1.75, 6.03], "O28": [7.2, 5.17, 1.77], "O29": [3.93, 6.95, 5.13], "O30": [5.68, 6.32, 3.46], "O31": [2.52, 0.99, 10.52], "O32": [7.64, -1.32, 10.39], "O33": [5.76, 2.84, 0.75], "O34": [9.82, 8.29, 8.94], "O35": [1.56, 7.88, 5.03], "O36": [2.75, 9.08, 8.3], "O37": [1.91, 10.08, 1.52], "O38": [4.08, 3.5, 6.29], "O39": [7.22, 4.72, 9.86], "O40": [0.88, 5.55, 4.19], "O41": [8.94, 8.22, 0.98], "O42": [7.56, 8.13, 3.37], "O43": [6.88, 9.59, 5.28], "O44": [6.84, 4.45, 4.73], "O45": [9.06, 0.79, 5.12], "O46": [0.67, 7.89, 7.31], "O47": [8.34, 10.53, 2.71], "O48": [5.5, -0.41, 3.36], "O49": [9.83, 6.15, 10.54], "O50": [5.21, 0.97, 9.47], "O51": [3.99, 3.34, 8.91], "O52": [4.86, 1.91, 4.15], "O53": [9.47, 3.35, 9.7], "O54": [9.57, 6.08, 2.7], "O55": [1.84, 5.56, 9.3], "O56": [7.26, 2.23, 8.6], "O57": [6.47, 7.07, 10.67], "O58": [8.13, 1.59, 0.54], "O59": [2.18, 0.72, 4.27], "O60": [10.13, 5.5, 7.65], "O61": [3.83, 1.21, 1.72], "O62": [4.37, 0.84, 7.04], "O63": [9.39, 4.86, 4.84], "O64": [3.43, 8.74, 3.34], "O65": [2.5, 3.34, 0.59], "O66": [1.54, 2.87, 5.88], "O67": [10.7, 0.94, 7.19], "O68": [9.55, 3.51, 1.63], "O69": [7.68, 6.7, 8.24], "O70": [0.52, 10.59, 9.18], "O71": [4.08, 5.98, 7.49], "Zr72": [10.72, 9.62, 7.65], "Zr73": [2.8, 7.58, 6.77], "Zr74": [7.3, 9.25, 1.59], "Zr75": [3.0, 2.78, 4.47], "Zr76": [8.45, 4.33, 8.25], "Zr77": [0.15, 6.69, 9.0], "Zr78": [5.44, 2.51, 7.7], "Zr79": [7.26, 0.61, 10.04], "Zr80": [8.38, 7.53, 10.12], "Zr81": [1.66, 1.44, 1.62], "Zr82": [7.89, 3.7, 0.48], "Zr83": [10.78, 4.38, 3.03], "Zr84": [10.85, 1.71, 9.5], "Zr85": [5.32, 11.05, 5.41], "Zr86": [4.04, 9.83, 1.67], "Zr87": [5.87, 1.57, 2.38], "Zr88": [5.1, 5.24, 5.52], "Zr89": [5.41, 8.26, 4.19], "Zr90": [10.85, 6.29, 5.84], "Zr91": [1.23, 9.45, 3.61], "Zr92": [1.96, 9.71, 10.28], "Zr93": [7.88, 6.15, 3.91], "Zr94": [2.4, 4.1, 7.58], "Zr95": [9.0, 9.47, 4.52], "Zr96": [2.4, 5.25, 0.23], "Zr97": [5.48, 6.19, 1.32], "Zr98": [2.59, 6.54, 3.58], "Zr99": [8.26, 3.01, 4.91], "Zr100": [0.26, 1.38, 5.06], "Zr101": [9.49, 1.45, 2.2], "Zr102": [7.15, 8.35, 7.05], "Zr103": [4.1, 2.28, 10.67], "Zr104": [10.69, 7.28, 1.55], "Zr105": [8.44, 0.9, 7.16], "Zr106": [4.62, 9.93, 8.41], "Zr107": [5.67, 6.0, 8.92], "C108": [9.19, 7.46, 5.36]}}, "gap_in_hse06_ev": 4.98, "gap_in_r2scan_ev": 3.82, "levels": [{"charges": "+2/+1", "above_valence_edge_in_hse06_ev": 2.91, "below_conduction_edge_in_hse06_ev": 2.07, "above_valence_edge_in_r2scan_ev": 2.04}, {"charges": "+1/0", "above_valence_edge_in_hse06_ev": 3.45, "below_conduction_edge_in_hse06_ev": 1.53, "above_valence_edge_in_r2scan_ev": 2.49}, {"charges": "0/−1", "above_valence_edge_in_hse06_ev": 3.19, "below_conduction_edge_in_hse06_ev": 1.78, "above_valence_edge_in_r2scan_ev": 2.26, "notes_on_hse06": ["Here neither charge is the lowest anywhere in the gap."]}, {"charges": "−1/−2", "above_valence_edge_in_hse06_ev": 2.54, "below_conduction_edge_in_hse06_ev": 2.43, "above_valence_edge_in_r2scan_ev": 1.89}, {"charges": "+1/−1", "above_valence_edge_in_hse06_ev": 3.32, "below_conduction_edge_in_hse06_ev": 1.66, "above_valence_edge_in_r2scan_ev": 2.38}, {"charges": "0/−2", "above_valence_edge_in_hse06_ev": 2.87, "below_conduction_edge_in_hse06_ev": 2.11, "above_valence_edge_in_r2scan_ev": 2.08}, {"charges": "+1/−2", "above_valence_edge_in_hse06_ev": 3.06, "below_conduction_edge_in_hse06_ev": 1.92, "above_valence_edge_in_r2scan_ev": 2.22}], "vertical_levels": [{"from_charge": "+2", "to_charge": "+1", "above_valence_edge_in_hse06_ev": 4.42, "below_conduction_edge_in_hse06_ev": 0.56}, {"from_charge": "+1", "to_charge": "+2", "above_valence_edge_in_hse06_ev": 1.54, "below_conduction_edge_in_hse06_ev": 3.43}, {"from_charge": "+1", "to_charge": "0", "above_valence_edge_in_hse06_ev": 4.37, "below_conduction_edge_in_hse06_ev": 0.61}, {"from_charge": "0", "to_charge": "+1", "above_valence_edge_in_hse06_ev": 1.46, "below_conduction_edge_in_hse06_ev": 3.52}, {"from_charge": "−1", "to_charge": "0", "above_valence_edge_in_hse06_ev": 1.63, "below_conduction_edge_in_hse06_ev": 3.35}, {"from_charge": "−1", "to_charge": "−2", "above_valence_edge_in_hse06_ev": 3.95, "below_conduction_edge_in_hse06_ev": 1.03}, {"from_charge": "−2", "to_charge": "−1", "above_valence_edge_in_hse06_ev": 1.57, "below_conduction_edge_in_hse06_ev": 3.41}], "u_by_charge_in_hse06_ev": {"+1": 0.54, "0": -0.25, "−1": -0.65}, "states_in_hse06": [{"charge": "+2", "unpaired_electrons": 0, "carriers": "on or beside the defect", "lowest_of_the_charges_tried_at_fermi_levels": "below 2.91 eV", "formation_energy_in_r2scan_ev": 3.57, "correction_included_in_hse06_ev": 0.26, "bonds_of_the_added_C": "O at 1.26, Zr at 2.25, Zr at 2.31 Å", "new_bonds_between_anions": ["O63–C108 at 1.26 Å"], "unpaired_electrons_tried_in_either_method": [0, 2], "starts": {"HSE06": 2, "r²SCAN": 15}, "largest_force_ev_per_angstrom": 0.034, "relaxed_positions_of_atoms_that_moved_over_0.15_angstrom": {"O5": [11.04, 0.6, 3.09], "O10": [1.97, 5.69, 6.61], "O11": [10.02, 2.88, 4.09], "O44": [7.05, 4.54, 4.74], "O46": [0.86, 7.82, 7.44], "O54": [9.61, 5.9, 2.8], "O60": [10.27, 5.47, 7.74], "O63": [9.18, 6.34, 5.27], "O69": [7.67, 6.86, 8.21], "O71": [4.26, 6.02, 7.46], "Zr73": [2.98, 7.61, 6.83], "Zr83": [10.99, 4.3, 2.84], "Zr90": [11.21, 6.26, 6.04], "Zr93": [7.69, 6.08, 3.54], "Zr99": [8.1, 2.84, 4.9], "Zr102": [7.01, 8.46, 7.04], "C108": [9.47, 7.56, 5.45]}}, {"charge": "+1", "unpaired_electrons": 1, "carriers": "on or beside the defect", "lowest_of_the_charges_tried_at_fermi_levels": "above 2.91 eV and below 3.06 eV", "formation_energy_in_r2scan_ev": 5.61, "correction_included_in_hse06_ev": 0.05, "bonds_of_the_added_C": "O at 1.35, Zr at 2.28, Zr at 2.33, Zr at 2.41 Å", "new_bonds_between_anions": ["O63–C108 at 1.35 Å"], "atoms_with_most_spin": [{"atom": "C108", "spin": 0.57}, {"atom": "O63", "spin": 0.18, "from_the_added_atom_angstrom": 1.4, "bonds": "C at 1.35, Zr at 2.13, Zr at 2.21 Å"}], "unpaired_electrons_tried_in_either_method": [1, 3], "starts": {"HSE06": 2, "r²SCAN": 20}, "largest_force_ev_per_angstrom": 0.013, "relaxed_positions_of_atoms_that_moved_over_0.15_angstrom": {"O2": [8.86, 9.75, 6.81], "O5": [11.06, 0.62, 3.06], "O10": [1.84, 5.74, 6.62], "O11": [10.02, 2.9, 4.09], "O13": [8.91, 3.09, 6.72], "O18": [6.73, 10.34, 7.99], "O41": [8.85, 8.1, 1.09], "O44": [6.99, 4.5, 4.7], "O46": [0.83, 7.91, 7.42], "O54": [9.6, 5.91, 2.78], "O60": [10.26, 5.52, 7.74], "O63": [9.09, 6.28, 5.3], "Zr83": [10.97, 4.31, 2.84], "Zr90": [11.1, 6.39, 5.98], "Zr93": [7.71, 6.09, 3.59], "Zr99": [8.09, 2.84, 4.89], "C108": [9.15, 7.55, 5.75]}}, {"charge": "0", "unpaired_electrons": 0, "carriers": "on or beside the defect", "formation_energy_in_r2scan_ev": 8.1, "bonds_of_the_added_C": "O at 1.55, Zr at 2.24, Zr at 2.25, Zr at 2.29 Å", "new_bonds_between_anions": ["O2–C108 at 1.55 Å"], "other_minima": [{"uncorrected_energy_over_this_in_hse06_ev": 0.55, "unpaired_electrons": 2}], "unpaired_electrons_tried_in_either_method": [0, 2], "starts": {"HSE06": 2, "r²SCAN": 22}, "largest_force_ev_per_angstrom": 0.029, "relaxed_positions_of_atoms_that_moved_over_0.15_angstrom": {"O2": [8.98, 9.4, 6.66], "O40": [0.78, 5.66, 4.21], "O44": [6.69, 4.37, 4.61], "O46": [0.84, 7.86, 7.44], "O59": [2.17, 0.78, 4.13], "O63": [9.18, 4.96, 4.78], "Zr90": [10.94, 6.45, 5.98], "Zr93": [7.7, 6.01, 3.65], "Zr102": [7.22, 8.24, 6.93], "C108": [9.27, 8.01, 6.05]}}, {"charge": "−1", "unpaired_electrons": 1, "carriers": "on or beside the defect", "formation_energy_in_r2scan_ev": 10.36, "correction_included_in_hse06_ev": 0.07, "bonds_of_the_added_C": "Zr at 2.19, Zr at 2.25, Zr at 2.27, Zr at 2.67 Å", "atoms_with_most_spin": [{"atom": "C108", "spin": 0.68}], "unpaired_electrons_tried_in_either_method": [1], "starts": {"HSE06": 1, "r²SCAN": 15}, "largest_force_ev_per_angstrom": 0.036, "relaxed_positions_of_atoms_that_moved_over_0.15_angstrom": {"Zr102": [7.4, 8.24, 6.95], "C108": [9.14, 7.57, 5.65]}}, {"charge": "−2", "unpaired_electrons": 0, "lowest_of_the_charges_tried_at_fermi_levels": "above 3.06 eV", "formation_energy_in_r2scan_ev": 12.25, "correction_included_in_hse06_ev": 0.27, "bonds_of_the_added_C": "Zr at 2.13, Zr at 2.17, Zr at 2.24, Zr at 2.25 Å", "unpaired_electrons_tried_in_either_method": [0], "starts": {"HSE06": 1, "r²SCAN": 8}, "largest_force_ev_per_angstrom": 0.014, "relaxed_positions_of_atoms_that_moved_over_0.15_angstrom": {"O2": [8.89, 9.8, 6.77], "O28": [6.98, 4.97, 1.64], "O33": [5.74, 2.69, 0.65], "O34": [9.63, 8.3, 8.75], "O69": [7.72, 6.54, 8.31], "Zr93": [8.0, 6.28, 4.21], "Zr102": [7.52, 8.22, 6.99], "Zr106": [4.75, 9.84, 8.28], "C108": [9.13, 7.51, 5.6]}}]}